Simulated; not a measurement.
{"formula": "Mo2N", "space_group": "I4_1/amd", "property": "relaxed structure and ground state", "method": {"name": "PBEsol", "program": "dft", "in_general": "The crystal is relaxed with density functional theory in a plane-wave PAW code, using PBEsol, a GGA functional, with spin. DFT starts from a learned potential's guess (PET-MAD or PET-OMat) where that lies near the starting structure, and from the starting structure too where the guess goes far. A few collinear magnetic orders are tried wherever a moment survives, and the relaxation keeps the starting symmetry unless such an order lowers it. All this is at 0 K, for perfectly ordered crystals, without zero-point energy, spin–orbit coupling, a Hubbard U or long-range dispersion forces."}, "values": {"volume_Å3_per_atom": 11.77, "density_g_per_cm3": 9.68, "formation_energy_eV_per_atom": -0.409, "band_gap_eV": 0.0, "magnetic_order": "none"}, "structure": {"origin_choice": 2, "cell": {"a": 4.213, "c": 7.956}, "sites": [["Mo", "8e", 0, 0.25, 0.1355], ["N", "4a", 0, 0.75, 0.125]], "relaxed_in": "PBEsol", "starting_structure": "a measured one from the Crystallography Open Database", "before_relaxation": {"space_group": "I4_1/amd", "origin_choice": 2, "cell": {"a": 4.2, "c": 8}, "sites": [["Mo", "8e", 0, 0.25, 0.133], ["N", "4a", 0, 0.75, 0.125]]}}, "measured": ["Measured at an unlisted temperature: a = 4.200 Å and c = 8.000 Å (Monatshefte für Chemie 101, 127, 1970; COD 1541975). The relaxed volume is 0.1% larger. In the measured cell, the relaxed fractional coordinates put every atom within 0.02 Å of its measured place."], "notes_on_the_results": {"notes": ["Relaxed Mo₂N: space group I4_1/amd, 6 atoms in the primitive cell, 11.77 Å³ per atom, 9.68 g/cm³", "Neighbours: Mo has 3 N (1 at 2.07 and 2 at 2.11 Å) and 12 Mo at 2.79 to 3.01 Å. N has 6 Mo (2 at 2.07 and 4 at 2.11 Å) [NMo₆ octahedron].", "Formation energy: −0.409 eV per atom, from bcc Mo (space group Im-3m) and N₂ molecules.", "Magnetism: no moments. No lower state came from starting with parallel spins.", "Band gap (PBEsol): none, so it is a metal. The density of states at the Fermi level, averaged over about 0.1 eV, is 0.75 per eV per atom."]}, "run_times": {"this_calculation": ["PBEsol single point, 5 runs (6 atoms): from 3 s (128 k-points, spin-polarised) to 5 s (12×12×12 k-mesh) on 4 vCPUs (AMD EPYC), summing to 17 s.", "PBEsol relaxation, 2 runs (6 atoms, 7 steps): 5 s (600 k-points) and 8 s (12×12×12 k-mesh) on 4 vCPUs (AMD EPYC).", "PBEsol single point with band energies (6 atoms, 600 k-points, bands at 301 k-points): 6 s on 4 vCPUs (AMD EPYC).", "Together these used 2.4 vCPU-minutes."]}}